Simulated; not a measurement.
{"formula": "Cs2NaHoCl6", "space_group": "Fm-3m", "property": "electric field gradients and quadrupole couplings", "method": {"name": "r²SCAN+rVV10", "program": "our DFT code", "known_error": "In our tests on 74 crystals, 83 quadrupole couplings of various elements lay typically 10% from the measured ones, and within 25% four times in five, though small ones can be far off."}, "notes": ["The gradients are for atoms at rest. Vzz is the tensor's principal value of largest size. A coupling is the size of eQVzz/h, for the isotope's tabulated quadrupole moment Q (Stone, IAEA, INDC(NDS)-0833, 2021).", "Any hyperfine field from the 4f moments of Ho is left out.", "The remaining notes are on the crystal's structure and ground state.", "Ho is calculated as trivalent, with its 4f electrons held in the core, so their moment and levels are left out. Its PAW file is pslibrary's, regenerated with an added f projector that was set by agreement with VASP.", "The gap in r²SCAN+rVV10 is usually too narrow, but the 4f levels that are left out, above all Pr's and Tb's, can really lie inside a wide gap, and make the real one narrower still."], "structure": {"cell": {"a": 10.611}, "sites": [["Cs", "8c", 0.25, 0.25, 0.25], ["Na", "4a", 0, 0, 0], ["Ho", "4b", 0.5, 0.5, 0.5], ["Cl", "24e", 0.2548, 0, 0]], "relaxed_in": "r²SCAN+rVV10", "starting_structure": "a calculated one from the Materials Project"}, "values": {"sites": {"Cs": {"Vzz_1e21_V_per_m2": 0.0}, "Na": {"Vzz_1e21_V_per_m2": 0.0}, "Ho": {"Vzz_1e21_V_per_m2": 0.0}, "Cl": {"Vzz_1e21_V_per_m2": 3.24, "asymmetry": 0.0, "Vzz_axis": "along ⟨100⟩ (along its bonds to Ho and Na)", "isotope": "35Cl", "quadrupole_coupling_size_MHz": 6.39, "highest_NQR_line_MHz": 3.2}}}, "ground_state": {"method": "r²SCAN+rVV10", "program": "our DFT code", "energy_above_hull_meV_per_atom": 0, "magnetic_order_without_4f_moments": "none"}, "notes_on_the_results": {"notes": ["Among the atoms of Cl, Vzz lies along 3 different directions.", "By Löwdin's projections, Cl's p orbital along the axis of Vzz holds 1.81 electrons, and the two across it 1.85 each on average. These counts move charge from anions to cations, so they compare only between sites with like neighbours, and to about 0.03 electron. In our tests an imbalance of under 0.2 electron followed the gradient poorly."]}, "run_times": {"this_property": ["Our DFT code, r²SCAN+rVV10 single point with electric field gradients (10 atoms, 5×5×5 k-mesh): 11 s on 4 vCPUs (AMD EPYC).", "Our DFT code, r²SCAN+rVV10 single point (10 atoms, 5×5×5 k-mesh): 13 s on 4 vCPUs (AMD EPYC).", "Together these used 96 vCPU-seconds."]}}